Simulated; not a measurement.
{"formula": "(CS2)(S12)", "space_group": "R-3m", "property": "refractive index and optical absorption", "method": {"name": "r²SCAN+rVV10 by independent particles, moved to HSE06's gap, without excitons, local fields, phonons or spin–orbit coupling", "program": "dft", "known_error": "In our tests on three crystals of molecules or rare-gas atoms the refractive index was 6 to 9% too high, partly because their relaxed cells are denser than the measured ones."}, "notes": ["Local fields, which are strong in a molecule or a molecular ion, would lower the index most along its bonds, and can halve the birefringence.", "The onsets rest on HSE06's gap, which is too narrow in such crystals, and leave out excitons, which lower a real edge and so take back much of that error, or reverse it. In our two tests, that gap lay 0.3 and 0.4 eV above the measured edge of absorption.", "Coordinates of k are in the reciprocal axes of the conventional cell.", "The remaining notes are on the crystal's structure and ground state.", "In a crystal of molecules, the gap in r²SCAN+rVV10 was typically 35 to 45% narrower than by G₀W₀ in our tests."], "structure": {"cell": {"a": 10.688, "c": 11.537}, "sites": [["C", "3a", 0, 0, 0], ["S", "6c", 0, 0, 0.1347], ["S", "18g", 0.3091, 0, 0.5], ["S", "18h", 0.1299, 0.8701, 0.5991]], "relaxed_in": "r²SCAN+rVV10", "starting_structure": "a measured one from the Crystallography Open Database"}, "values": {"refractive_index_at_long_wavelengths": 2.23, "electronic_permittivity": 4.99, "refractive_index_at_589_nm": 2.36, "refractive_index_at_589_nm_by_polarisation": {"across c": 2.32, "along c": 2.45}, "birefringence_at_long_wavelengths": 0.115, "birefringence_at_589_nm": 0.135, "abbe_number": 12, "onset_of_direct_absorption_at_1_per_μm_eV": 3.5, "onset_above_band_gap_eV": 0.16, "onset_of_direct_absorption_at_10_per_μm_eV": 3.55, "direct_absorption_at_589_nm_per_μm": 0, "efficiency_of_an_ideal_solar_cell_0.5_μm_thick_by_direct_absorption_percent": 1.2}, "ground_state": {"method": "r²SCAN+rVV10", "program": "dft", "energy_above_hull_meV_per_atom": 65, "magnetic_order": "none"}, "notes_on_the_results": {"notes": ["Every transition is moved up by 0.77 eV, which makes the least direct gap 3.50 eV, as in HSE06. The band gap in HSE06 is 3.34 eV, and without phonons nothing is absorbed between the two.", "The transition across r²SCAN+rVV10's least direct gap, at the zone-boundary point k = (0.5, 0.5, 0), is forbidden or nearly so: its Kane energy 2|p|²/m is under 0.01 eV. The first transition at that point whose mean Kane energy is 1 eV or more lies 1.01 eV higher. But absorption is strong just above that gap, so the transition across the least direct gap doesn't describe the edge.", "Up to 11 eV, the mean ε₂, smoothed by 0.1 eV, has peaks of 9.0 at 4.8 eV, 7.3 at 5.6 eV, 3.6 at 8.0 eV and 7.4 at 10.3 eV."]}, "run_times": {"this_property": ["HSE06 single point with band energies (15 atoms, 32 k-points, bands at 1 k-point): 20 s on 16 vCPUs (AMD EPYC).", "r²SCAN+rVV10 single point with independent-particle optics (15 atoms, 54 k-points, 114 bands, k·p interpolation between the k-points): 27 s on 4 vCPUs (AMD EPYC).", "r²SCAN+rVV10 single point with independent-particle optics (15 atoms, 54 k-points, 1 k-point for the optics, 31 empty bands): 15 s on 4 vCPUs (AMD EPYC).", "Together these used 8.1 vCPU-minutes."]}}